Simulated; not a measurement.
{"fragment": "H", "formula": "H", "covered_by": "Cu*, 32 in the cell, or 21.9 a nm²", "face": "θ-CuAl₂(001)", "about": "Part of a network of reactions for the thermal atomic layer deposition of CuAl2 on itself. The slab was cut from the crystal at rev-vdW-DF2's lattice (a = 6.044, c = 4.870 Å), and is 7.1 Å thick, with its lowest 55% of atoms held and Al outermost. In rev-vdW-DF2 it had the lowest surface energy of 29 endings of 9 low-index faces that aren't polar, each in its smallest cell, at chemical potentials midway between those of the film's equilibria with its two neighbouring solids. In rev-vdW-DF2's tests of this slab with Cl, CO and an adatom, a finer k-mesh than the energies' moved an energy of adsorption by up to 0.07 eV (5.8%), a wider cell (where the site was the same) by 0.02 eV (1.8%), and more held layers by 0.10 eV (8.0%), where the percentages are of those energies' mean size. The film is taken to be this form of the crystal, though it may grow in another, or be amorphous.", "method": "Plane-wave PAW DFT in our DFT code. rev-vdW-DF2 made the structures and vibrations, from starts that learned potentials proposed, and r²SCAN+rVV10, optB88-vdW and RPBE are single points on those structures. optB88-vdW is close kin to rev-vdW-DF2, so their agreement shows little. RPBE has no dispersion, so it binds large fragments too weakly, to the slab and to each other. A star marks what is adsorbed. Energies are electronic, with no zero-point energy unless they say so. PET-MAD ran with D3 dispersion. The slab is Al64Cu24, with its lowest 48 atoms held, in a cell of 1.46 nm² by 25 Å, with a dipole correction. Its k-mesh is 3×3 for structures and 3×3 for energies, which are extrapolated from a Gaussian smearing of 0.2 eV. Each energy had a search for lower electronic states. rev-vdW-DF2's also tested for a magnet, and the other methods have spin only where it found one. In a bond or a structure the slab's atoms are marked (s) and the layer's (l), and z is from the slab's highest atom under the layer alone. Atoms count as bonded within 1.22 times the sum of their covalent radii plus 0.1 Å, and hollows of different stacking aren't told apart. Wavenumbers are with the slab held still, so by the reduced mass the stretch of a bond to one of its atoms is too low, by up to about half where that atom is much the lighter. The layer is held still too, so the stretch of a heavy atom's bond to one of its light atoms can be several times too low. The layer serves as the surface. Its atoms stay near their places in the lowest arrangement found in which all touch the slab, and none of the slab's moves by over about 1.8 Å. Each energy is taken against that layer alone. Whatever the equation names is added to the whole layer. Whether such a layer would form, or last at a process's temperature, isn't tested here.", "the_layer_alone_in_rev-vdW-DF2": {"copies_by_their_bonds": {"Cu to 2 Al": 9, "Cu to 4 Al and 1 Cu": 8, "Cu to 1 Al": 6, "Cu to 3 Al": 5, "Cu to 7 Al and 1 Cu": 2, "Cu to 6 Al and 1 Cu": 1, "Cu to 6 Al and 2 Cu": 1}, "contacts_of_bonding_length_between_copies": {"Cu–Cu": 73}, "it_rebuilds_the_face": "It moves atoms of the slab by up to about 1.6 Å."}, "known_errors": ["Against 9 binding energies of H, O and small molecules on Ru, Rh and Ir, derived from measurements, the mean absolute error was 0.33 eV (29% of the mean size) in rev-vdW-DF2, 0.49 (43%) in r²SCAN+rVV10, 0.33 (29%) in optB88-vdW and 0.29 (25%) in RPBE. In rev-vdW-DF2, all of them were too strong. RPBE's error is mostly that of NH₃ and two alkanes, which it binds too weakly or not at all. In rev-vdW-DF2, 7 differences between them of over 0.2 eV (0.61 on average) were 25% off, and 100% had the right sign. So rev-vdW-DF2 missed our pass mark (0.2 eV and 25%, with differences under 50% off and 85% right in sign). Trends between faces are barely tested. No measured case had a halogen, a precursor or a large ligand, or was on Mo or a compound.", "That check is of clean faces. Among spectators only two values were checked, water's binding among O on Ru and CO's barrier to burning among O on Rh (with 0.44 of a layer, against the measured 0.5), and the mean absolute error was 0.18 eV (20% of the mean size) in rev-vdW-DF2, 0.33 (37%) in r²SCAN+rVV10, 0.18 (21%) in optB88-vdW and 0.27 (30%) in RPBE. These are too few for a pass.", "A lower arrangement may exist. A fragment that is no step's reactant has seldom had such a start.", "Of 161 random states and tops on covered faces, a search twice as long from another seed found one lower by over 0.1 eV for 29 (18%), by 1.12 eV at most, and only a higher one for 25. It found one for 1 of the 2 that had none.", "In 14 random cases with no spin in the narrower cells, VASP's r²SCAN+rVV10 gave the saddles' heights over their two ends within 0.008 eV of this program's on average (1.0% of their mean size), and 0.04 eV at worst."], "search": "The learned potential PET-MAD relaxed 32 starts. Another learned potential relaxed the lowest again, with more starts. DFT relaxed 5 of the proposed structures.", "reaction": "0.5 H2(g) → H*", "its_energy_eV": {"clean": {"rev-vdW-DF2": -0.09, "r²SCAN+rVV10": -0.07, "optB88-vdW": -0.14, "RPBE": -0.03}}, "in_rev-vdW-DF2": {"bonded": "H to 3 Cu", "bonded_on_the_clean_face": "H to 1 Al", "bonds_to_the_slab_Å": {"H1–Cu(l)": [1.7, 1.75, 1.75]}, "bader_charge_e": -0.31, "work_function_eV": {"the_layer_alone": 4.66, "with_it": 4.77}, "wavenumbers_cm-1": "880 929 1097", "structure_Å": "H1 0.00 0.00 2.98; Cu(l) -0.86 -1.27 2.13; Cu(l) 1.35 -0.22 1.97; Cu(l) -0.62 1.41 2.16"}, "doubts": ["Some of these results are doubtful; see the notes after them."], "notes_on_the_results": {"doubts": ["H* moves distant atoms of the slab or the layer by up to 0.99 Å, so its energy may include a change of the face itself.", "In rev-vdW-DF2 1 of 5 starts of H* didn't stay as they were. The lowest of those moved an atom of the surface by 1.9 Å, 0.43 eV below the given state, which may be short-lived.", "The layer itself may not last. In rev-vdW-DF2 a structure of it in which one of the slab's atoms left its site lay 0.98 eV lower, and was set aside."]}, "run_times": ["a search for a fragment's layers with the learned potential PET-MAD (123 atoms): 3,510 s on 16 vCPUs (AMD EPYC).", "anneals by molecular dynamics, and relaxations with a learned potential, and not DFT (120 atoms): 101 s on one shared H100.", "relaxations with a learned potential, and not DFT, 2 runs (120 to 121 atoms): 2 to 10 s each on one shared H100.", "rev-vdW-DF2 relaxation of a slab in our DFT code, 9 runs (120 to 121 atoms): 137 to 374 s each on 32 vCPUs (AMD EPYC).", "rev-vdW-DF2 single point on a slab in our DFT code, with a search for lower electronic states, 6 runs (120 to 121 atoms): 57 to 786 s each on 16 vCPUs (AMD EPYC, Intel Xeon).", "a search for a fragment's poses with the learned potential PET-MAD (121 atoms): 144 s on 16 vCPUs (Intel Xeon).", "r²SCAN+rVV10 single point on a slab in our DFT code, with a search for lower electronic states, 3 runs (120 to 121 atoms): 234 to 719 s each on 16 vCPUs (AMD EPYC, Intel Xeon).", "optB88-vdW single point on a slab in our DFT code, with a search for lower electronic states, 3 runs (120 to 121 atoms): 53 to 298 s each on 16 vCPUs (AMD EPYC, Intel Xeon).", "RPBE single point on a slab in our DFT code, with a search for lower electronic states, 3 runs (120 to 121 atoms): 52 to 189 s each on 16 vCPUs (AMD EPYC, Intel Xeon).", "rev-vdW-DF2 force constants of an adsorbate by finite differences in our DFT code (121 atoms): 580 s on 16 vCPUs (Intel Xeon).", "rev-vdW-DF2 relaxation of a slab in our DFT code (120 atoms): 424 s on 16 vCPUs (AMD EPYC)."]}